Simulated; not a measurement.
{"formula": "Co2Si", "space_group": "Pnma", "property": "an error bar on a formation energy", "method": {"name": "BEEF-vdW's ensemble, starting from the crystal as relaxed in r²SCAN", "program": "VASP 6.6.1", "settings": {"compare": "elements"}, "run_in": "BEEF-vdW", "as_run": ["Energies in BEEF-vdW, by VASP. Each spread is one standard deviation over its ensemble of functionals, with the structures and densities held.", "The crystal was relaxed again in BEEF-vdW, from its ground state's magnetic order, and its volume grew by 3.1%."], "by_quantity": ["formation energy: BEEF-vdW, with its ensemble's spread"], "in_general": "The crystal, its elements and competing phases are relaxed in BEEF-vdW, which has an ensemble of variants (Wellendorff et al., 2012). All variants are GGAs with the same dispersion, so their spread misses shared errors. Of our 124 nonmagnetic compounds, 65% had a measured enthalpy within one spread. BEEF-vdW's formation enthalpies averaged 0.18 eV per atom too shallow for insulators, 0.12 for carbides, nitrides and borides, and about right for intermetallics. VASP gives the energies, their parts, forces and stresses, and ASE makes the ensemble's members from the parts. Our own scripts step the structures to their minima, take differences between phases, and work out the members' spread and shares."}, "notes": ["Energies in BEEF-vdW, by VASP. Each spread is one standard deviation over its ensemble of functionals, with the structures and densities held.", "It wasn't set against any competing phase.", "All the ensemble's functionals are GGAs, so its spread leaves out what a U or exact exchange would do to d or f electrons with moments. Our 124 test compounds had no moments."], "values": {"formation_energy_in_BEEF-vdW_in_eV_per_atom": -0.389, "spread_of_the_formation_energy_over_BEEF-vdW's_ensemble_in_eV_per_atom": 0.138}, "structure": {"cell": {"a": 4.853, "b": 3.705, "c": 6.966}, "sites": [["Co", "4c", 0.0353, 0.25, 0.2211], ["Co", "4c", 0.1726, 0.25, 0.5633], ["Si", "4c", 0.201, 0.25, 0.8961]], "relaxed_in": "r²SCAN", "starting_structure": "a measured one from the Crystallography Open Database"}, "notes_on_the_results": {"notes": ["The crystal was relaxed again in BEEF-vdW, from its ground state's magnetic order, and its volume grew by 3.1%.", "Formation energy: −0.389 eV per atom, with a spread of 0.138, from ferromagnetic hcp Co (space group P6_3/mmc) and Si (space group Fd-3m)."], "on_the_method": {"uncertainty_of_the_calculation": {"formation energy": "0.14 eV per atom"}}}, "run_times": {"this_calculation": ["VASP, BEEF-vdW single point, 2 runs (12 atoms, spin-polarised): 2.3 min (36 k-points, light settings) and 7.5 min (336 k-points) on 16 vCPUs (AMD EPYC).", "The learned potential PET-OMat, finite-difference Hessian to precondition DFT's relaxation (12 atoms): 10 s on 4 vCPUs (AMD EPYC).", "VASP, BEEF-vdW relaxation (12 atoms, 144 k-points, spin-polarised, 4 steps): 11 min on 16 vCPUs (AMD EPYC).", "VASP, BEEF-vdW single point with its error ensemble, 3 runs: from 25 s (2 atoms, 8×8×8 k-mesh) to 8.8 min (12 atoms, 336 k-points, spin-polarised) on 16 vCPUs (AMD EPYC), summing to 10 min.", "Together these used 8.4 vCPU-hours."]}}